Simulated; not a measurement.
{"material": "amorphous SiO₂/largely crystalline HfO₂ with an oxide layer of 50% Ge and 50% Ti", "family": "dipole layers between amorphous silica and largely crystalline hafnia", "design": {"dopant": "Ge", "codopant": "Ti", "share": 50}, "added_cations_1e14_per_cm2": {"Ge": 3.63, "Ti": 3.63}, "method": "Learned potentials made this structure. NEP89 quenched the two films, and PET-MAD relaxed them, and then, with every mass set to 25 u, melted the middle of the stack at 5000 K, held it at 3200 K for 4.5 ps, cooled it to 1400 K in 9 ps and then to 100 K, and relaxed it. r²SCAN at 500 eV (PAW, Γ point, dipole correction) then relaxed it for up to 12 steps, towards 0.12 eV/Å. Atoms tagged 0 stayed where the potentials put them, and those tagged 2 moved as one body. The undoped stacks' and crystalline oxides' values were calculated beforehand in the DFT code, with the same PAW files. A threshold shift is the vacuum step of a blank, which is the same stack with a layer of HfO₂, less this stack's.", "check_against_measurements": "This method missed its check: for six elements, differences between mean shifts were 0.32 V off, where 0.25 was allowed and predicting no change gives 0.44. That supports a large change's direction, and not its size. The other quantities are unchecked. No measured shift was compared for Ge. Measured with Ti alone, in other stacks: about +0.25 V for 1 nm of its oxide (Maeng et al., Applied Physics Letters 96, 082905, 2010).", "limits": "There is no silicon channel, gate metal or fixed charge, and the layer was put at the interface by hand. The potentials have no explicit long-range electrostatics. PET-MAD's energies favour large dipoles more than r²SCAN's do, so it probably exaggerates differences between layers. The slab's free faces can set its gap. The melt's height is fixed by an assumed volume for each oxide, which the added thickness mostly repeats.", "note": "This is one small glass. Its step scatters from glass to glass by 0.6 to 1.2 V, depending on the layer, so only the mean of many is a prediction. A state's shares are as the DFT code divides it among the atoms, and another division would give other shares.", "zero_of_the_shifts": "The blank only adds HfO₂ to HfO₂, which should shift nothing, yet its vacuum step lies 0.26 ± 0.05 V from that of the stack with no layer, for an unknown cause. So the zero of these shifts is unsure by about that much, and those from the blank were mostly more negative than the measured ones. This layer's mean shift is negative from the blank and positive from the stack with no layer, so the calculation doesn't show which way it moves a threshold.", "threshold_shift_of_all_cells_V": {"mean": -0.12, "standard_error": 0.07, "cells": 124, "mean_from_the_stack_with_no_layer": 0.134}, "r2SCAN": {"vacuum_step_hafnia_less_silica_eV": -1.286, "slab_gap_eV": 3.794, "highest_filled_state_shares": {"O": 0.95, "Si": 0.0, "Hf": 0.03, "Ti": 0.01, "Ge": 0.0}, "lowest_empty_state_shares": {"O": 0.21, "Si": 0.0, "Hf": 0.07, "Ti": 0.72, "Ge": 0.0}, "threshold_shift_V": -0.538, "largest_force_left_eV_per_angstrom": 0.096, "dopants": {"Ge": {"effective_coordination_number": 3.98, "oxygen_bond_angstrom": 1.737, "share_of_its_oxygens_on_Si": 0.36, "share_of_its_oxygens_on_Hf": 0.29}, "Ti": {"effective_coordination_number": 3.98, "oxygen_bond_angstrom": 1.822, "share_of_its_oxygens_on_Si": 0.35, "share_of_its_oxygens_on_Hf": 0.53}}, "Si_O_Si_bridges": 40, "oxygens_on_one_Si": 17, "O_O_bonds": 0}, "structure_from_the_learned_potentials": {"cell_angstrom": [10.5, 10.5, 29.0], "elements": "O Si O O O O O O Si Si O O O Si O O O Si O O Si O O O Si Si O Si Si Si Si O O O O O O Si Si O Si O Si O O O O O Si Si O O O Si O O O Si O O Si O Si O O Si Si O O O O O Hf O O O Hf O O O O O O O O O Hf O Hf O O O O O O O Hf O O O O O Hf O Hf O O O Hf O Hf Hf Hf O O O Hf O Hf Hf O O O Hf Hf O Hf O Hf O O Hf O O O Hf O Hf Hf Hf O Hf O O O Ti O Ti O Ge Ti O O O Ge O O O O O Ge O Ge O O O Ti O", "tags": "110000110001111101010001101100011000100010010101110001001001010101101000212111222211222212122122111221111212222212121111211221222122111112122111111111111111111111111111", "positions_angstrom": [[0.329, 4.228, 12.107], [0.787, 1.177, 9.327], [7.84, 9.416, 5.684], [8.157, 5.403, 7.474], [1.144, 0.239, 5.931], [3.814, 4.537, 5.672], [4.024, 6.56, 12.619], [6.694, 0.963, 9.701], [5.002, 1.686, 6.207], [2.759, 5.348, 6.634], [5.724, 2.92, 5.461], [0.835, 6.21, 16.701], [3.554, 1.762, 11.54], [3.256, 0.236, 11.059], [6.534, 5.938, 12.145], [6.906, 9.053, 10.384], [7.448, 3.324, 8.982], [8.043, 8.867, 14.211], [1.737, 1.59, 8.053], [4.43, 10.141, 10.04], [8.158, 5.497, 5.846], [0.932, 2.723, 5.733], [3.029, 6.828, 6.053], [9.508, 4.818, 9.811], [8.318, 9.318, 11.176], [9.995, 9.21, 8.737], [9.553, 8.765, 10.247], [9.948, 3.654, 10.884], [6.322, 9.556, 6.25], [4.019, 7.942, 6.669], [8.679, 4.283, 8.524], [5.018, 5.791, 10.106], [8.51, 2.315, 13.687], [1.177, 5.092, 6.533], [6.14, 9.698, 7.868], [0.122, 8.522, 5.688], [9.097, 0.707, 18.198], [4.744, 5.787, 8.531], [5.435, 4.437, 5.915], [9.903, 0.354, 8.786], [5.008, 5.63, 11.729], [5.652, 0.36, 5.59], [0.051, 3.935, 6.311], [4.556, 4.139, 12.224], [9.838, 3.474, 7.706], [6.08, 1.919, 12.295], [8.956, 8.503, 7.724], [1.796, 0.282, 10.302], [7.956, 9.946, 18.775], [6.203, 2.351, 9.053], [4.578, 7.365, 8.105], [5.369, 8.294, 5.837], [9.338, 4.465, 5.357], [3.4, 9.965, 14.118], [8.583, 6.984, 5.446], [2.973, 9.179, 6.578], [0.296, 2.461, 10.182], [1.333, 9.26, 6.535], [5.412, 1.902, 7.752], [5.154, 3.061, 10.023], [9.041, 8.372, 6.102], [4.739, 0.089, 14.805], [1.845, 1.586, 6.434], [3.291, 9.928, 12.475], [5.596, 4.886, 7.478], [4.848, 2.706, 11.566], [5.972, 10.02, 9.466], [3.397, 1.702, 6.024], [6.757, 0.663, 18.13], [3.217, 5.222, 8.217], [0.969, 8.95, 8.092], [6.674, 5.241, 5.217], [6.451, 7.776, 23.357], [6.527, 9.304, 19.535], [10.407, 6.037, 23.73], [4.129, 5.985, 20.193], [1.273, 7.879, 19.922], [9.217, 2.581, 20.061], [2.349, 9.534, 23.778], [5.154, 9.525, 23.727], [2.668, 4.278, 21.954], [10.448, 4.289, 21.767], [7.547, 10.377, 14.627], [6.497, 2.586, 19.791], [2.35, 6.028, 23.772], [7.924, 0.779, 21.966], [6.45, 0.777, 23.354], [7.596, 9.53, 23.783], [5.491, 1.18, 16.266], [10.454, 0.78, 21.77], [1.412, 1.138, 17.771], [10.4, 2.541, 23.721], [2.673, 0.778, 21.962], [4.234, 1.007, 17.872], [5.204, 7.77, 21.769], [7.926, 7.783, 21.973], [0.126, 4.253, 19.708], [3.204, 8.411, 14.586], [7.442, 2.096, 16.227], [5.197, 4.275, 21.761], [2.344, 2.533, 23.772], [4.082, 4.196, 18.27], [5.292, 0.683, 19.674], [8.973, 9.847, 20.12], [5.384, 4.789, 16.454], [10.456, 7.794, 21.778], [9.718, 3.802, 17.819], [7.92, 4.284, 21.96], [3.788, 6.028, 22.244], [7.591, 2.53, 23.772], [9.038, 6.033, 22.257], [1.2, 4.282, 23.35], [9.94, 7.804, 16.749], [5.203, 0.772, 21.766], [4.118, 9.56, 20.162], [5.153, 6.021, 23.722], [4.995, 7.753, 19.516], [8.213, 8.687, 17.754], [2.835, 2.47, 18.447], [2.878, 5.918, 17.856], [5.149, 2.528, 23.719], [1.83, 3.968, 17.381], [4.788, 2.928, 15.98], [1.206, 7.783, 23.36], [1.2, 0.782, 23.355], [1.39, 6.216, 13.759], [3.789, 9.529, 22.249], [7.596, 6.026, 23.781], [9.033, 2.534, 22.247], [6.733, 4.194, 17.887], [10.406, 9.541, 23.741], [3.784, 2.529, 22.243], [3.95, 2.304, 20.126], [0.933, 9.102, 16.791], [1.495, 5.693, 19.471], [7.934, 2.52, 18.352], [4.927, 6.513, 17.728], [6.446, 4.278, 23.349], [0.109, 0.806, 19.613], [9.042, 9.534, 22.261], [2.674, 7.781, 21.965], [5.609, 4.529, 19.651], [1.309, 2.582, 19.817], [6.656, 6.37, 19.658], [2.209, 0.341, 14.792], [1.076, 0.249, 16.199], [6.894, 7.778, 14.556], [3.082, 6.672, 14.186], [1.292, 9.796, 19.957], [8.493, 1.312, 15.077], [8.344, 6.862, 18.889], [10.082, 1.011, 15.576], [9.062, 5.871, 13.667], [6.485, 5.04, 14.87], [7.818, 1.835, 12.167], [8.475, 3.167, 11.315], [3.548, 5.704, 15.724], [9.388, 8.534, 15.004], [8.554, 0.378, 11.576], [8.628, 6.222, 17.307], [0.089, 5.081, 13.601], [8.292, 8.589, 12.614], [0.333, 4.5, 16.618], [0.094, 3.975, 14.989], [10.174, 7.693, 18.844], [2.904, 7.755, 18.71], [7.287, 6.16, 13.77], [9.184, 5.713, 20.116]]}, "structure_after_r2SCAN": {"cell_angstrom": [10.5, 10.5, 29.0], "elements": "O Si O O O O O O Si Si O O O Si O O O Si O O Si O O O Si Si O Si Si Si Si O O O O O O Si Si O Si O Si O O O O O Si Si O O O Si O O O Si O O Si O Si O O Si Si O O O O O Hf O O O Hf O O O O O O O O O Hf O Hf O O O O O O O Hf O O O O O Hf O Hf O O O Hf O Hf Hf Hf O O O Hf O Hf Hf O O O Hf Hf O Hf O Hf O O Hf O O O Hf O Hf Hf Hf O Hf O O O Ti O Ti O Ge Ti O O O Ge O O O O O Ge O Ge O O O Ti O", "tags": "110000110001111101010001101100011000100010010101110001001001010101101000212111222211222212122122111221111212222212121111211221222122111112122111111111111111111111111111", "positions_angstrom": [[0.387, 4.101, 12.047], [0.812, 1.133, 9.317], [7.84, 9.416, 5.684], [8.157, 5.403, 7.474], [1.144, 0.239, 5.931], [3.814, 4.537, 5.672], [4.185, 6.428, 12.626], [6.754, 0.919, 9.679], [5.002, 1.686, 6.207], [2.759, 5.348, 6.634], [5.724, 2.92, 5.461], [0.838, 5.765, 16.61], [3.579, 1.594, 11.618], [3.26, 0.105, 11.051], [6.651, 5.61, 12.086], [6.924, 8.977, 10.35], [7.448, 3.324, 8.982], [8.088, 8.551, 14.134], [1.737, 1.59, 8.053], [4.464, 10.089, 10.03], [8.158, 5.497, 5.846], [0.932, 2.723, 5.733], [3.029, 6.828, 6.053], [9.487, 4.774, 9.838], [8.336, 9.181, 11.153], [9.995, 9.21, 8.737], [9.591, 8.697, 10.222], [9.954, 3.572, 10.855], [6.322, 9.556, 6.25], [4.019, 7.942, 6.669], [8.679, 4.283, 8.524], [5.041, 5.712, 10.098], [8.539, 2.071, 13.69], [1.177, 5.092, 6.533], [6.14, 9.698, 7.868], [0.122, 8.522, 5.688], [9.135, 0.258, 18.071], [4.744, 5.787, 8.531], [5.435, 4.437, 5.915], [9.903, 0.354, 8.786], [5.09, 5.453, 11.708], [5.652, 0.36, 5.59], [0.051, 3.935, 6.311], [4.54, 3.998, 12.221], [9.838, 3.474, 7.706], [6.112, 1.792, 12.291], [8.956, 8.503, 7.724], [1.815, 0.215, 10.271], [7.972, 9.5, 18.631], [6.229, 2.311, 9.052], [4.578, 7.365, 8.105], [5.369, 8.294, 5.837], [9.338, 4.465, 5.357], [3.423, 9.666, 14.037], [8.583, 6.984, 5.446], [2.973, 9.179, 6.578], [0.326, 2.418, 10.144], [1.333, 9.26, 6.535], [5.412, 1.902, 7.752], [5.154, 2.933, 10.05], [9.041, 8.372, 6.102], [4.808, -0.248, 14.643], [1.845, 1.586, 6.434], [3.252, 9.687, 12.4], [5.596, 4.886, 7.478], [4.856, 2.558, 11.589], [6.004, 9.983, 9.465], [3.397, 1.702, 6.024], [6.796, 0.22, 18.053], [3.217, 5.222, 8.217], [0.969, 8.95, 8.092], [6.674, 5.241, 5.217], [6.434, 7.304, 23.248], [6.521, 8.81, 19.354], [10.39, 5.565, 23.621], [4.114, 5.51, 20.072], [1.264, 7.41, 19.822], [9.219, 2.118, 19.961], [2.332, 9.062, 23.668], [5.137, 9.053, 23.618], [2.651, 3.806, 21.844], [10.432, 3.817, 21.658], [7.579, 10.055, 14.563], [6.488, 2.13, 19.69], [2.333, 5.556, 23.662], [7.907, 0.307, 21.857], [6.433, 0.304, 23.244], [7.579, 9.058, 23.674], [5.545, 0.783, 16.144], [10.438, 0.308, 21.661], [1.446, 0.652, 17.707], [10.383, 2.069, 23.612], [2.657, 0.306, 21.853], [4.283, 0.592, 17.736], [5.188, 7.298, 21.659], [7.91, 7.311, 21.863], [0.127, 3.795, 19.615], [3.236, 8.13, 14.556], [7.486, 1.703, 16.18], [5.18, 3.803, 21.652], [2.327, 2.06, 23.663], [4.119, 3.732, 18.169], [5.29, 0.218, 19.56], [8.945, 9.392, 20.0], [5.436, 4.374, 16.37], [10.44, 7.322, 21.668], [9.758, 3.348, 17.71], [7.904, 3.812, 21.851], [3.771, 5.555, 22.135], [7.574, 2.058, 23.663], [9.022, 5.561, 22.147], [1.183, 3.81, 23.241], [9.955, 7.375, 16.632], [5.186, 0.3, 21.656], [4.121, 9.106, 20.052], [5.136, 5.549, 23.613], [5.004, 7.296, 19.422], [8.251, 8.26, 17.597], [2.855, 2.014, 18.337], [2.915, 5.461, 17.786], [5.132, 2.056, 23.61], [1.891, 3.508, 17.237], [4.857, 2.524, 15.856], [1.189, 7.311, 23.251], [1.184, 0.31, 23.246], [1.492, 5.949, 13.735], [3.773, 9.057, 22.14], [7.579, 5.554, 23.672], [9.017, 2.062, 22.138], [6.768, 3.773, 17.812], [10.389, 9.069, 23.632], [3.767, 2.057, 22.133], [3.937, 1.816, 20.019], [0.962, 8.65, 16.695], [1.492, 5.223, 19.365], [7.946, 2.084, 18.277], [4.968, 6.056, 17.66], [6.429, 3.805, 23.24], [0.122, 0.348, 19.504], [9.026, 9.061, 22.152], [2.658, 7.309, 21.856], [5.621, 4.083, 19.561], [1.311, 2.133, 19.698], [6.665, 5.914, 19.598], [2.266, 0.036, 14.771], [1.086, -0.19, 16.124], [6.953, 7.44, 14.462], [3.184, 6.386, 14.162], [1.274, 9.322, 19.881], [8.548, 0.973, 15.007], [8.342, 6.419, 18.788], [10.144, 0.68, 15.474], [9.163, 5.604, 13.77], [6.545, 4.668, 14.801], [7.846, 1.691, 12.15], [8.509, 3.035, 11.32], [3.619, 5.344, 15.644], [9.438, 8.23, 14.919], [8.568, 0.223, 11.591], [8.621, 5.791, 17.204], [0.189, 4.818, 13.599], [8.328, 8.356, 12.53], [0.38, 4.05, 16.525], [0.216, 3.588, 14.865], [10.178, 7.241, 18.724], [2.902, 7.292, 18.618], [7.366, 5.804, 13.74], [9.186, 5.252, 20.002]]}, "run_times": ["melt and quench of 2 cells with the learned potential PET-MAD, 64 runs (168 atoms): 2,103 to 5,665 s each on 4 vCPUs (AMD EPYC, Intel Xeon).", "r²SCAN relaxation, 126 runs (168 atoms): 106 to 608 s each on 16 vCPUs (AMD EPYC, Intel Xeon).", "HSE06 single point, 4 runs (168 atoms): 455 to 755 s each on 16 vCPUs (AMD EPYC)."]}